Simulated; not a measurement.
{"formula": "Ca2Ir3ZnAl4", "space_group": "P-4m2", "property": "Mössbauer parameters", "of": {"nucleus": "193Ir"}, "method": {"name": "r²SCAN", "program": "dft", "known_error": "These runs use's own PAW data, which differ from the ground state's."}, "notes": ["Spin–orbit coupling is left out, which can move the gradients at and beside Ir. In our tests it moved some heavy elements' by next to nothing, and Bi's in Bi₂Se₃ by over half."], "caution": "Some of these results are doubtful; see the notes after them.", "values": {"sites": {"Ir1": {"isomer_shift_mm_per_s": 0.9, "quadrupole_splitting_mm_per_s": -0.89, "Vzz_1e21_V_per_m2": -5.79, "asymmetry": 0, "Vzz_axis": "along c"}, "Ir2": {"isomer_shift_mm_per_s": 1.82, "quadrupole_splitting_mm_per_s": -2.1, "Vzz_1e21_V_per_m2": -13.6, "asymmetry": 0.01, "Vzz_axis": "along c (towards a neighbouring Al)"}}, "mean_isomer_shift_mm_per_s": 1.51}, "structure": {"cell": {"a": 4.116, "c": 10.724}, "sites": [["Ca", "2g", 0, 0.5, 0.2559], ["Ir", "1a", 0, 0, 0], ["Ir", "2g", 0, 0.5, 0.6337], ["Zn", "1b", 0.5, 0.5, 0], ["Al", "1c", 0.5, 0.5, 0.5], ["Al", "1d", 0, 0, 0.5], ["Al", "2g", 0, 0.5, 0.8664]], "relaxed_in": "r²SCAN", "starting_structure": "a calculated one from the Alexandria database"}, "ground_state": {"method": "r²SCAN", "program": "dft", "energy_above_hull_meV_per_atom": 96, "magnetic_order": "none"}, "notes_on_the_results": {"notes": ["The parameters are for atoms at rest. Velocities are for the γ ray of 73 keV. The splitting has the sign of eQVzz, for the ground level's tabulated quadrupole moment Q of +751 mb (Stone, IAEA, INDC(NDS)-0833, 2021). A site's number counts its element's sites in the structure's order.", "At Ir1, a coarser mesh of k-points changes the quadrupole splitting by 0.10 mm/s.", "By Löwdin's projections in the DFT code, Ir1's d orbitals hold 8.30 electrons, and dxy + dx²−y² − (dxz + dyz)/2 − dz² is −0.12, with z along the axis of Vzz; Ir2's d orbitals hold 8.34 electrons, and dxy + dx²−y² − (dxz + dyz)/2 − dz² is +0.09, with z along the axis of Vzz. These counts move charge from anions to cations, so they compare only between sites with like neighbours, and to about 0.03 electron. A positive imbalance makes Vzz more positive, but uneven p orbitals, which aren't counted, often outweigh it.", "The isomer shift is against Ir metal, from the density at the nucleus by a straight line that is fitted to the measured shifts of 7 sites. So few sites make the known error itself unsure, and five of them are complex ions, which we calculated in salts of our own choice."]}, "run_times": {"this_property": ["r²SCAN single point with electric field gradients (10 atoms, 2,250 k-points): 2.5 min on 4 vCPUs (Intel Xeon).", "r²SCAN single point with electric field gradients on a coarser k-mesh as a check (10 atoms, 968 k-points): 46 s on 4 vCPUs (Intel Xeon).", "r²SCAN single point (10 atoms, 486 k-points): 52 s on 4 vCPUs (Intel Xeon).", "Together these used 16 vCPU-minutes."]}}